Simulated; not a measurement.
{"formula": "Y3IrZn3", "space_group": "C2/m", "property": "Bader charges", "method": {"name": "r²SCAN, with Bader's analysis of the density", "program": "our DFT code", "known_error": "In our tests on over 100 crystals, our DFT code's and VASP's mean charges of an element differed by 0.01 e in the median, and by about 0.3 e at most, in perchlorates, where our DFT code's match a calculation with all the electrons."}, "notes": ["Sites are numbered by element in the order of the structure's list, and are given only where an element's atoms differ by 0.05 e or more.", "A Bader charge is not an oxidation state: in a salt it's usually smaller, and in an alloy it also counts how the atoms share the space.", "Our own script averages the atoms' charges, and gives any maximum of the density on a bond between two like atoms of a non-metal or metalloid to those atoms.", "Electrons between the atoms, as in an electride, count as an atom's unless the density has a maximum there.", "The values leave out spin–orbit coupling."], "values": {"mean_charges_e": {"Y": 1.58, "Ir": -1.94, "Zn": -0.94}, "charges_of_unlike_sites_e": {"Y1": 1.66, "Y2": 1.51, "Y3": 1.57, "Zn1": -0.22, "Zn2": -1.4, "Zn3": -1.18}, "mean_basin_volumes_Å3": {"Y": 17.4, "Ir": 28.0, "Zn": 24.1}}, "structure": {"cell": {"a": 10.677, "b": 3.944, "c": 15.058, "beta": 105.86}, "sites": [["Y", "4i", 0.0246, 0, 0.3845], ["Y", "4i", 0.1175, 0, 0.9218], ["Y", "4i", 0.2393, 0, 0.2406], ["Ir", "4i", 0.2754, 0, 0.6261], ["Zn", "4i", 0.343, 0, 0.4657], ["Zn", "4i", 0.3999, 0, 0.9246], ["Zn", "4i", 0.4779, 0, 0.773]], "relaxed_in": "r²SCAN", "starting_structure": "a calculated one from the Alexandria database"}, "ground_state": {"method": "r²SCAN", "program": "our DFT code", "energy_above_hull_meV_per_atom": 76, "magnetic_order": "none"}, "run_times": {"this_property": ["Our DFT code, r²SCAN single point with Bader charges (14 atoms, 400 k-points): 37 s on 16 vCPUs (Intel Xeon)."]}}